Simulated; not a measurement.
{"formula": "CdCl2·H2O", "space_group": "Cmcm", "property": "refractive index and optical absorption", "method": {"name": "r²SCAN+rVV10 by independent particles, moved to HSE06's gap, without excitons, local fields, phonons or spin–orbit coupling", "program": "dft", "known_error": "In our tests on 54 crystals with direct gaps over 1.2 eV, it missed the refractive index measured below the gap by 3% on average, while Abbe numbers were about a quarter too high, and absorption near the edge was often only half the measured."}, "notes": ["Local fields would lower the index and the absorption most for light polarised perpendicular to its chains.", "The remaining notes are on the crystal's structure and ground state.", "The gap in r²SCAN+rVV10 is typically 20 to 30% too narrow, by our tests."], "caution": "The crystal's structure or ground state is in some doubt; see the notes after the results.", "values": {"refractive_index_at_long_wavelengths": 1.76, "electronic_permittivity": 3.08, "refractive_index_at_589_nm": 1.78, "refractive_index_at_589_nm_by_polarisation": {"along a": 1.8, "along b": 1.76, "along c": 1.79}, "birefringence_at_long_wavelengths": 0.039, "birefringence_at_589_nm": 0.042, "abbe_number": 39, "onset_of_direct_absorption_at_1_per_μm_eV": 5.16, "onset_above_band_gap_eV": 0.65, "onset_of_direct_absorption_at_10_per_μm_eV": 5.82, "direct_absorption_at_589_nm_per_μm": 0, "efficiency_of_an_ideal_solar_cell_0.5_μm_thick_by_direct_absorption_percent": 0.0}, "structure": {"cell": {"a": 10.335, "b": 5.696, "c": 6.558}, "sites": [["Cd", "4a", 0, 0, 0], ["O", "4c", 0, 0.3226, 0.25], ["H", "8g", 0.075, 0.4275, 0.25], ["Cl", "8g", 0.1628, 0.8113, 0.25]], "relaxed_in": "r²SCAN+rVV10", "starting_structure": "a calculated one from the Alexandria database"}, "ground_state": {"method": "r²SCAN+rVV10", "program": "dft", "energy_above_hull_meV_per_atom": 43, "magnetic_order": "none"}, "notes_on_the_results": {"notes": ["Every transition is moved up by 0.85 eV, which makes the least direct gap 4.79 eV, as in HSE06. The band gap in HSE06 is 4.51 eV, and without phonons nothing is absorbed between the two.", "The transition across r²SCAN+rVV10's least direct gap, at Γ, is forbidden or nearly so: its Kane energy 2|p|²/m is under 0.01 eV. The first transition at that point whose mean Kane energy is 1 eV or more lies 0.36 eV higher.", "Direct absorption that is under 1 per μm, but can still matter in a thick piece, begins at the least direct gap of 4.79 eV.", "Some polarisation reaches 1 per μm at 5.14 eV, and at 5.41 eV all of them do, a spread of 0.27 eV. By axis, it is first reached at 5.16 eV along a, 5.14 eV along b and 5.41 eV along c.", "Up to 12 eV, the mean ε₂, smoothed by 0.1 eV, has peaks of 3.3 at 7.6 eV, 4.4 at 9.1 eV and 3.9 at 11.2 eV.", "The onsets share the error of HSE06's gap. In our tests on crystals other than halides to which it gave 4 to 6 eV, HSE06 missed 14 measured band gaps by 0.4 eV on average, nearly always too narrow, and 28 edges of absorption by as much, either way.", "The remaining notes are on the crystal's structure and ground state.", "The crystal's relaxation moved far from the starting structure."]}, "run_times": {"this_property": ["HSE06 single point with band energies (12 atoms, 36 k-points, bands at 5 k-points): 8 s on 16 vCPUs (Intel Xeon).", "r²SCAN+rVV10 single point with independent-particle optics (12 atoms, 90 k-points, 82 bands, k·p interpolation between the k-points): 43 s on 4 vCPUs (Intel Xeon).", "r²SCAN+rVV10 single point with independent-particle optics (12 atoms, 90 k-points, 1 k-point for the optics, 23 empty bands): 22 s on 4 vCPUs (Intel Xeon).", "Together these used 6.5 vCPU-minutes."]}}